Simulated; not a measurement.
{"formula": "Sr4Al6O12Se", "space_group": "I-43m", "property": "second-order optical susceptibility", "method": {"name": "r²SCAN perturbation theory to third order, for the electrons at low frequency with the ions held", "program": "The DFT code, with our own scripts for the figures over directions", "known_error": "In our tests on 17 crystals with gaps over 1.5 eV in r²SCAN, a main entry was typically 15% from the one measured with infrared light and at worst 3 times it, in NaNO₂, and small entries were far rougher."}, "notes": ["The response has local fields but no excitons, and keeps r²SCAN's own gap, which is about 3.5 eV on its k-mesh, though a mesh can miss the band edges.", "d is half of χ⁽²⁾, in Voigt's notation with x, y and z along a, b and c. Symmetry, and Kleinman's at low frequency, gives the entries that aren't listed, and all change sign in the inverted crystal.", "A powder's d is Kurtz and Perry's root mean square over orientations, which ignores phase matching. The largest d is a size, without its sign.", "Miller's ratio is the powder's d over the cube of the mean linear susceptibility.", "A direction in square brackets is a lattice vector's.", "The remaining notes are on the crystal's structure and ground state.", "The gap in r²SCAN is typically 20 to 30% too narrow, by our tests."], "values": {"powder_d_pm_per_V": 0.76, "largest_d_with_pump_and_harmonic_polarised_alike_pm_per_V": 1.04, "light_polarised_for_that_d": "along [111]", "d_pm_per_V": {"d14": -0.9}, "refractive_index": 1.66, "miller_ratio_pm_per_V": 0.141}, "structure": {"cell": {"a": 9.319}, "sites": [["Sr", "8c", 0.1921, 0.1921, 0.1921], ["Al", "12d", 0.25, 0.5, 0], ["O", "24g", 0.1537, 0.1537, 0.453], ["Se", "2a", 0, 0, 0]], "relaxed_in": "r²SCAN", "starting_structure": "a calculated one from the Materials Project"}, "ground_state": {"method": "r²SCAN", "program": "dft", "energy_above_hull_meV_per_atom": 2, "magnetic_order": "none"}, "run_times": {"this_property": ["r²SCAN DFPT Raman tensors and χ⁽²⁾ with their ground state (23 atoms, 2×2×2 k-mesh, 3×3×3 k-mesh for the density and further k-points of its own for the field's response): 26 s on 16 vCPUs (AMD EPYC)."]}}